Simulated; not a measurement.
{"formula": "Cu2Mn3Sn(PO4)6", "space_group": "P1", "property": "magnetic ground state among collinear orders", "method": {"name": "r²SCAN+U (U = 1.7 eV on Mn)", "program": "dft", "known_error": "On oxides and halides with a U in our tests, it told rightly whether a magnet has a net moment or is an antiferromagnet in 158 of 184, missed measured ordered moments by 0.3 μB on average, and gave an order to 10 of 11 that really have none. Its competing phases and elements may have used any of our builds. Put on one zero, their energies agreed within 0.13 meV per atom in nine of ten, but about one magnetic run in fifty ended in another state."}, "notes": ["The moments are spins alone, and a site's is that within a sphere whose radius is about 0.4 of its atom's shortest bond.", "A label such as Cu2 counts that element's sites, in the structure's order.", "The values with spin–orbit coupling rest on a further run, with no atom moved and the spins started along c. All the others leave it out.", "r²SCAN binds monovalent Cu in oxides too weakly against divalent Cu and the metal, by about 0.1 eV for each Cu atom in our test against measurement. So it makes Cu₂O unstable against CuO and Cu, though the real one is stable.", "With a U, an order of the d orbitals can distort a crystal far more than it really does."], "caution": "Some of these results are doubtful; see the notes after them.", "values": {"magnetic_order": "ferrimagnetic", "kind_of_order_is_decided_in_this_method": true, "net_moment_μB_per_formula_unit": 3.0, "magnetisation_T": 0.081, "site_moments_μB": {"Cu2": -0.71, "Cu1": -0.69, "Mn1": 3.27, "Mn3": -2.53, "Mn2": 3.29, "O15": 0.03, "O19": -0.03, "O14": -0.05, "O2": -0.04, "O21": -0.04, "O24": -0.05, "O3": -0.04, "O23": -0.03, "O7": -0.05}, "with_spin_orbit": {"sizes_of_spin_moments_μB": {"Cu": 0.7, "Mn": {"from": 2.53, "to": 3.29}}, "net_spin_moment_μB_per_formula_unit": 3.0}, "without_it_on_the_same_k_points": {"sizes_of_spin_moments_μB": {"Cu": 0.7, "Mn": {"from": 2.53, "to": 3.29}}, "net_spin_moment_μB_per_formula_unit": 3.0}, "list_of_orders": [{"order": "the ground state's order (spins opposed in all of the Cu2–Mn1 pairs at 2.92 Å, none of the Cu1–Mn3 pairs at 2.93 Å, all of the Cu1–Mn1 pairs at 4.84 Å, all at 4.89 Å and all of the Cu2–Mn2 pairs at 4.92 Å)", "energy_meV_per_magnetic_atom": -11.1}, {"order": "Cu opposed to Mn (spins opposed in all of the Cu2–Mn1 pairs at 2.92 Å, all of the Cu1–Mn3 pairs at 2.93 Å, all of the Cu1–Mn1 pairs at 4.84 Å, all at 4.89 Å and all of the Cu2–Mn2 pairs at 4.92 Å)", "energy_meV_per_magnetic_atom": -7.4}, {"order": "spins opposed in all of the Cu2–Mn1 pairs at 2.92 Å, none of the Cu1–Mn3 pairs at 2.93 Å, all of the Cu1–Mn1 pairs at 4.84 Å, all at 4.89 Å and none of the Cu2–Mn2 pairs at 4.92 Å", "energy_meV_per_magnetic_atom": -7.3}, {"order": "parallel spins", "energy_meV_per_magnetic_atom": 0}]}, "structure": {"cell": {"a": 8.265, "b": 8.281, "c": 8.557, "alpha": 93.41, "beta": 116.59, "gamma": 118.34}, "sites": [["Cu", "1a", 0, 0, 0], ["Cu", "1a", 0.0128, 0.5002, 0.5165], ["Mn", "1a", 0.3007, 0.3643, 0.6718], ["Mn", "1a", 0.3008, 0.8705, 0.1697], ["Mn", "1a", 0.7187, 0.1443, 0.8676], ["Sn", "1a", 0.7191, 0.643, 0.368], ["P", "1a", 0.1959, 0.4608, 0.2543], ["P", "1a", 0.2357, 0.9559, 0.4944], ["P", "1a", 0.4842, 0.245, 0.0485], ["P", "1a", 0.5304, 0.7627, 0.9824], ["P", "1a", 0.7897, 0.5432, 0.7613], ["P", "1a", 0.8029, 0.0688, 0.5582], ["O", "1a", 0.0197, 0.2598, 0.0883], ["O", "1a", 0.0475, 0.7504, 0.4667], ["O", "1a", 0.1627, 0.448, 0.4167], ["O", "1a", 0.1779, 0.6205, 0.191], ["O", "1a", 0.2041, 0.9493, 0.3029], ["O", "1a", 0.2108, 0.1137, 0.5529], ["O", "1a", 0.3065, 0.083, 0.0735], ["O", "1a", 0.3541, 0.5995, 0.7923], ["O", "1a", 0.3726, 0.3217, 0.9178], ["O", "1a", 0.4138, 0.4887, 0.3102], ["O", "1a", 0.4158, 0.8282, 0.0371], ["O", "1a", 0.4465, 0.9797, 0.6425], ["O", "1a", 0.5636, 0.4999, 0.6792], ["O", "1a", 0.5905, 0.169, 0.9881], ["O", "1a", 0.598, 0.0417, 0.4104], ["O", "1a", 0.6689, 0.7139, 0.1346], ["O", "1a", 0.6768, 0.4008, 0.2442], ["O", "1a", 0.7032, 0.9263, 0.9514], ["O", "1a", 0.8099, 0.3822, 0.828], ["O", "1a", 0.8273, 0.9013, 0.52], ["O", "1a", 0.8355, 0.5514, 0.6006], ["O", "1a", 0.8355, 0.0805, 0.7532], ["O", "1a", 0.957, 0.7421, 0.9201], ["O", "1a", 0.9949, 0.2666, 0.5856]], "relaxed_in": "r²SCAN+U (U = 1.7 eV on Mn)", "starting_structure": "a calculated one from the Alexandria database"}, "ground_state": {"method": "r²SCAN+U", "program": "dft", "energy_above_hull_meV_per_atom": 58}, "notes_on_the_results": {"notes": ["By their coarse meshes of k-points, the list's energies can be several meV off.", "The crystal's relaxation began in space group R3 with 36 atoms in the primitive cell, and didn't keep that symmetry.", "Spins are opposed in all of the Cu2–Mn1 pairs at 2.93 Å and in all of the Cu1–Mn2 pairs at 2.99 Å.", "This is the lowest state found from 71 collinear starts. The list's distances and energies, per Cu or Mn atom, are from rougher runs with fewer k-points, on the structure relaxed from parallel spins. With the two compared states relaxed and with the full k-points, this state lies 12.8 meV per Cu or Mn atom below parallel spins. The list leaves out further states, from −7.0 up.", "The electrons with a U may settle in several states, and this is the lowest that a search found in this cell. The orbitals with a U have less symmetry than the starting structure, and the atoms were free to follow. A run that starts from free atoms' orbitals, with high parallel spins, ends instead in a metal. That lies 4 meV per atom above the lowest state that a search of the orbitals finds, with both on a starting guess that a learned potential had relaxed and DFT hadn't.", "The crystal has moments on Cu, which has no U, and in our tests on such compounds the gap in r²SCAN+U was typically a third of HSE06's."]}}